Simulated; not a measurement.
{"formula": "Cs2PO3F", "space_group": "Pnma", "property": "Bader charges", "method": {"name": "r²SCAN, with Bader's analysis of the density", "program": "our DFT code", "known_error": "In our tests on over 100 crystals, our DFT code's and VASP's mean charges of an element differed by 0.01 e in the median, and by about 0.3 e at most, in perchlorates, where our DFT code's match a calculation with all the electrons."}, "notes": ["A Bader charge is not an oxidation state: in a salt it's usually smaller, and in an alloy it also counts how the atoms share the space.", "Our own script averages the atoms' charges, and gives any maximum of the density on a bond between two like atoms of a non-metal or metalloid to those atoms.", "The remaining notes are on the crystal's structure and ground state.", "The gap in r²SCAN is typically 20 to 30% too narrow, by our tests."], "values": {"mean_charges_e": {"Cs": 0.9, "P": 3.83, "O": -1.59, "F": -0.87}, "mean_basin_volumes_Å3": {"Cs": 35.4, "P": 3.0, "O": 18.5, "F": 17.3}}, "structure": {"cell": {"a": 8.353, "b": 6.374, "c": 11.019}, "sites": [["Cs", "4c", 0.0023, 0.25, 0.213], ["Cs", "4c", 0.3281, 0.25, 0.9167], ["P", "4c", 0.2523, 0.25, 0.5835], ["O", "4c", 0.2021, 0.25, 0.4516], ["O", "8d", 0.2156, 0.0499, 0.6514], ["F", "4c", 0.4498, 0.25, 0.5767]], "relaxed_in": "r²SCAN", "starting_structure": "a measured one from the Crystallography Open Database"}, "ground_state": {"method": "r²SCAN", "program": "our DFT code", "energy_above_hull_meV_per_atom": 0, "magnetic_order": "none"}, "run_times": {"this_property": ["Our DFT code, r²SCAN single point with Bader charges (28 atoms, 72 k-points): 19 s on 16 vCPUs (AMD EPYC)."]}}